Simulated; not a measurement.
{"formula": "Y5Ga4", "space_group": "C2/m", "property": "magnetic moments under pressure", "method": {"name": "r²SCAN, from cells of slightly less and more volume with the shape and atoms relaxed, at 0 K", "program": "dft", "known_error": "In our tests of r²SCAN on three strongly magnetic metals, the net moment's fall with pressure was within 12% of the measured one in two of them, but three times too small in YFe₂, and in 29 crystals whose d ln m/d ln V was 1 or more, another meta-GGA found no magnetic order in half, and typically differed by a factor of two in the rest."}, "caution": "The crystal's structure or ground state is in some doubt; see the notes after the results.", "values": {"log_moment_slope_with_log_volume": 1.09, "hydrostatic_bulk_modulus_GPa": 62.4}, "structure": {"cell": {"a": 10.882, "b": 4.41, "c": 10.051, "beta": 112.07}, "sites": [["Y", "2a", 0, 0, 0], ["Y", "4i", 0.1019, 0, 0.3918], ["Y", "4i", 0.2412, 0, 0.8224], ["Ga", "4i", 0.3865, 0, 0.3917], ["Ga", "4i", 0.4512, 0, 0.1673]], "relaxed_in": "r²SCAN", "starting_structure": "a calculated one from the Alexandria database"}, "ground_state": {"method": "r²SCAN", "program": "dft", "energy_above_hull_meV_per_atom": 29, "magnetic_order": "ferromagnetic"}, "notes_on_the_results": {"notes": ["With 2% less and more volume (steps of 0.02 in ln V), and the shape and atoms relaxed, in the same magnetic order, the pressure changes by +1.30 and −1.20 GPa, which is a bulk modulus of 62.4 GPa. Each 1% of volume changes a by 0.43%, b by 0.17% and c by 0.31%, and the angles too.", "The integral of the spin density's size, which is 0.21 μB per atom, changes by −2.22% when squeezed and by +2.16% when stretched, so d ln m/d ln V is 1.09. The net moment changes by −0.037 and +0.039 μB per formula unit.", "The remaining notes are on the crystal's structure and ground state.", "DFT often gives a metal weak moments that the real one lacks, so this one's may not be real."]}, "run_times": {"this_property": ["r²SCAN relaxation in a fixed cell, 7 runs (9 atoms, 480 k-points, spin-polarised): from 28 s (1 step) to 2.2 min (3 steps) on 16 vCPUs, summing to 10 min."]}}